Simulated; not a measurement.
{"formula": "Pb4Sn2Sb2O13", "space_group": "Imm2", "property": "Mössbauer parameters", "of": {"nucleus": "121Sb"}, "method": {"name": "r²SCAN", "program": "dft", "known_error": "In our tests its isomer shifts missed 16 measured ones by 0.5 mm/s on average, and its quadrupole couplings missed 83 measured ones of various elements, three of them Sb's, by 10% in the median."}, "notes": ["The parameters are for atoms at rest. Velocities are for the γ ray of 37.13 keV. The coupling is eQVzz, for the ground level's tabulated quadrupole moment Q of −543 mb (Stone, IAEA, INDC(NDS)-0833, 2021).", "The isomer shift is against InSb, from the density at the nucleus by a straight line that is fitted to the measured shifts of 16 sites. In our tests that line put InSb itself at +0.47 mm/s, and not at zero. How well it ranks similar crystals hasn't been tested.", "Spin–orbit coupling is left out, which can move the gradients at and beside Pb, Sn and Sb. In our tests it moved some heavy elements' by next to nothing, and Bi's in Bi₂Se₃ by over half.", "The remaining notes are on the crystal's structure and ground state.", "The gap in r²SCAN is typically 20 to 30% too narrow, by our tests.", "With spin–orbit coupling a gap in r²SCAN is usually too narrow, so it needn't be nearer the real one than the gap without."], "values": {"sites": {"Sb": {"isomer_shift_mm_per_s": 8.32, "quadrupole_coupling_mm_per_s": -3.09, "Vzz_1e21_V_per_m2": 7.04, "asymmetry": 0.05, "Vzz_axis": "towards a neighbouring O"}}}, "structure": {"cell": {"a": 7.475, "b": 7.519, "c": 10.606}, "sites": [["Pb", "4c", 0.2532, 0, 0], ["Pb", "4d", 0, 0.2508, 0.2519], ["Sn", "4c", 0.2504, 0, 0.5016], ["Sb", "4d", 0, 0.2508, 0.7523], ["O", "2a", 0, 0, 0.1226], ["O", "2a", 0, 0, 0.4225], ["O", "2a", 0, 0, 0.8195], ["O", "2b", 0, 0.5, 0.0783], ["O", "2b", 0, 0.5, 0.6865], ["O", "8e", 0.1909, 0.298, 0.8759], ["O", "8e", 0.1934, 0.2043, 0.6284]], "relaxed_in": "r²SCAN", "starting_structure": "a calculated one from the Materials Project"}, "ground_state": {"method": "r²SCAN", "program": "dft", "energy_above_hull_meV_per_atom": 0, "magnetic_order": "none"}, "notes_on_the_results": {"notes": ["By Löwdin's projections, Sb's valence shell holds 0.98 s and 1.76 p electrons, of which the p orbital along the axis of Vzz holds 0.58 electrons, and the two across it 0.59 each on average. These counts move charge from anions to cations, so they compare only between sites with like neighbours, and to about 0.03 electron. In our tests an imbalance of under 0.2 electron followed the gradient poorly. In a few test crystals an s electron was worth about −19 mm/s of shift, and a p electron +1."]}, "run_times": {"this_property": ["r²SCAN single point with electric field gradients (21 atoms, 5×5×5 k-mesh): 59 s on 4 vCPUs (Intel Xeon).", "r²SCAN single point (21 atoms, 5×5×5 k-mesh): 1.7 min on 4 vCPUs (Intel Xeon).", "Together these used 11 vCPU-minutes."]}}